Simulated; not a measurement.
{"material": "amorphous Hf₆₉Sr₃₁ oxide", "nominal_atomic_percent": {"Hf": 25.65, "O": 62.83, "Sr": 11.52}, "how_its_cells_were_made": "The learned potential PET-MAD-S 1.6 cooled 6 melts of about 101 atoms (starting temperature 4400 to 4500 K) at 97 to 99 K/ps, with its pressure corrected to DFT's, to 45% of their starting temperature, and then to 300 K in a few ps. VASP, in r²SCAN+rVV10 without spin, then relaxed each glass's atoms and volume at 0 K. Springs kept the hot anions from pairing. So fast a quench leaves more disorder than a real glass has, and the composition may really crystallise or unmix.", "cell": "Number 3 of 6. One cell's values scatter about the glass's.", "atoms_in_the_cell": {"Hf": 26, "O": 64, "Sr": 12}, "structure": {"method": "A learned potential's quench, last relaxed in r²SCAN+rVV10 by our DFT code.", "cubic_cell_side_angstrom": 11.404, "positions_angstrom": {"Hf": [[3.17, 7.87, 2.99], [8.86, 1.36, 9.64], [0.1, 3.62, 9.26], [9.62, 4.61, 3.07], [3.64, 1.79, 5.36], [3.56, 5.5, 4.93], [5.84, 8.46, 5.69], [7.41, 3.11, 4.59], [3.54, 4.54, 7.88], [6.65, 5.66, 7.66], [3.9, 10.67, 8.18], [10.64, 2.66, 0.72], [2.45, 5.66, 10.58], [0.53, 10.56, 8.39], [5.73, 2.11, 7.83], [6.35, 0.07, 5.23], [5.4, 7.36, 11.08], [5.77, 11.05, 11.01], [9.48, 4.64, 6.7], [11.02, 9.37, 2.74], [0.05, 6.41, 1.15], [1.21, 10.34, 5.24], [0.26, 6.65, 4.41], [11.1, 7.66, 9.54], [5.12, 1.3, 1.94], [2.1, 3.88, 2.49]], "O": [[10.36, 0.39, 8.92], [4.85, 5.64, 6.5], [4.57, 0.71, 3.93], [11.29, 11.09, 3.76], [6.42, 2.5, 2.91], [7.65, 1.97, 8.14], [2.2, 7.02, 4.82], [2.24, 10.12, 6.99], [7.59, 11.23, 10.04], [11.08, 10.79, 6.52], [6.7, 6.52, 0.81], [0.22, 9.54, 10.06], [0.8, 2.43, 2.06], [9.49, 3.6, 4.92], [8.55, 5.34, 8.31], [4.13, 8.2, 1.28], [4.54, 9.63, 9.8], [2.25, 3.95, 9.38], [1.89, 0.89, 5.1], [9.53, 1.06, 0.24], [9.69, 3.26, 10.19], [8.05, 1.11, 4.76], [3.25, 3.52, 4.37], [1.11, 7.59, 2.47], [6.13, 9.78, 4.18], [10.79, 3.28, 7.42], [4.21, 5.66, 11.38], [2.24, 11.32, 9.22], [6.31, 6.76, 9.36], [7.47, 4.4, 6.21], [6.59, 9.06, 11.23], [2.3, 5.1, 6.46], [3.3, 6.33, 8.9], [5.86, 2.31, 5.72], [4.8, 0.32, 6.63], [0.46, 4.81, 3.54], [0.36, 8.41, 7.8], [7.2, 7.34, 6.59], [3.62, 2.58, 7.27], [1.37, 7.28, 11.03], [5.8, 1.76, 0.11], [3.59, 2.75, 1.7], [10.17, 4.75, 1.05], [7.68, 4.79, 3.34], [2.47, 9.61, 3.76], [11.35, 8.66, 4.74], [10.18, 7.44, 0.07], [3.82, 0.04, 0.71], [6.37, 11.09, 1.6], [10.38, 6.21, 5.9], [3.34, 5.65, 2.86], [5.51, 4.01, 8.48], [10.2, 6.71, 2.91], [0.02, 5.57, 9.55], [4.97, 0.76, 9.17], [9.28, 8.22, 9.03], [1.48, 4.89, 0.84], [9.53, 2.7, 2.48], [7.13, 10.11, 6.47], [0.68, 2.37, 10.7], [0.55, 10.19, 1.29], [4.65, 8.94, 7.14], [4.73, 7.36, 4.33], [9.16, 9.64, 2.21]], "Sr": [[7.03, 9.06, 8.73], [10.63, 1.51, 5.35], [5.56, 4.63, 1.79], [9.51, 9.93, 11.17], [8.46, 0.59, 2.37], [9.57, 8.65, 6.53], [2.39, 9.57, 11.25], [8.53, 5.74, 10.67], [6.92, 8.68, 2.19], [3.13, 1.9, 10.6], [2.53, 7.66, 7.15], [1.97, 0.37, 2.45]]}}, "density": {"method": "The volume that VASP's r²SCAN+rVV10 gave after the learned potential's quench.", "known_error": "It was 4% from the measured density (root mean square) in 45 oxide glasses and dense films.", "g_per_cm3": 7.52}, "thermal_conductivity": {"method": "Calculated by the harmonic theory of Allen and Feldman, in r²SCAN+rVV10 without spin, by our plane-wave PAW DFT code. That relaxed the cell's atoms again at its volume, to 0.003 eV/Å, and found its force constants by perturbation theory, at 500 eV and Γ. They were interpolated to 4×4×4 wavevectors, with the long-ranged forces of the Born charges. A mode's diffusivity sums its couplings to the others by the heat flux, and we gave that sum's delta function a Gaussian's standard deviation of 0.97 meV, which is four spacings of the lower half of the modes. The modes have Bose–Einstein statistics, and the structure is frozen at every temperature. Anharmonicity, the long free paths of sound waves, any electrons' heat and a film's interfaces are left out.", "known_error": "It usually reads low, and it failed its check on films. For about 55 bulk oxide glasses at room temperature, it gave a median 0.8 of the measured value, and 0.65 to 1.1 for eight in ten. About a quarter of those were measured as diffusivities, which we multiplied by our own heat capacities. For 19 oxide and nitride films the median was 0.8 too, but that range was 0.5 to 1.6, and it predicted the changes between one laboratory's films no better than assuming none. In–Zn and In–Ga–Zn oxides read 0.45 to 0.75, and no oxide of Hf or Zr could be checked. Other temperatures are nearly unchecked, and the cold values can be much lower still, as Si₃N₄'s was at 100 K.", "at_300_k_w_per_m_k": 0.662, "along_x_y_and_z_at_300_k_w_per_m_k": [0.633, 0.638, 0.716], "by_temperature_w_per_m_k": {"100 K": 0.357, "150 K": 0.475, "200 K": 0.56, "250 K": 0.62, "300 K": 0.662, "400 K": 0.714, "500 K": 0.742, "600 K": 0.759}}, "dielectric_response": {"method": "Perturbation theory in r²SCAN+rVV10 by our DFT code, on a shifted 2×2×2 mesh, with the ions' part from the harmonic modes at Γ. One soft mode can dominate that part in a cell.", "known_error": "These weren't themselves checked against measurements. In 356 oxide cells both constants were a median 2% above those of a method in VASP, whose static constant erred by about 25% against measured oxides. That one was 1.6 to 1.8 times too high for five of nine films with much La or Zr, and only 0.4 to 0.6 of the four highest measured constants, those of Nb₂O₅, SrTa₂O₆, LaLuO₃ and a bismuth borate.", "electronic_dielectric_constant": 3.76, "static_dielectric_constant": 14.4, "mean_born_charges_e": {"Hf": 4.63, "O": -2.36, "Sr": 2.55}}, "run_times": ["r²SCAN+rVV10 relaxation, perturbation theory with a field and Allen–Feldman sums in our DFT code (102 atoms): 1,052 s on 16 vCPUs (AMD EPYC)."]}